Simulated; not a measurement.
{"formula": "Ca2Ni4ZnSn3", "space_group": "P-4m2", "property": "relaxed structure and formation energy", "method": {"name": "r²SCAN", "program": "dft", "known_error": "On alloys and other crystals with few anions or none in our tests, it missed measured formation enthalpies by 0.05 eV per atom and volumes by 1.5% on average. Its competing phases and elements may have used any of our builds. Put on one zero, their energies agreed within 0.13 meV per atom in nine of ten, but about one magnetic run in fifty ended in another state."}, "notes": ["A learned potential took the relaxation's first steps, and DFT finished it. No distortion of lower symmetry was looked for, except any that an order of spins or orbitals brings, so the crystal may be unstable against one.", "The values with spin–orbit coupling rest on a further run, with no atom moved. All the others leave it out.", "The hull is built from a list of measured and predicted phases of these elements, in the same method. Most of those were relaxed by a learned potential and then loosely by DFT, which in a few left the potential's cell as it was.", "In our tests the cohesive energies of 22 transition metals missed by 0.4 eV per atom on average, and a compound carries its elements' errors in proportion.", "The states at the Fermi level are averaged over about 0.1 eV.", "A label such as Ni1 counts that element's sites, in the structure's order.", "Our list of phases has no other structure of this formula, so none was compared.", "r²SCAN puts grey tin, the reference for Sn, about 0.1 eV per atom too far below white tin, the metal (against the real difference in Mehl et al., arXiv:2010.07168). So a metal's formation energy can be about 0.1 eV too high for each Sn atom, as our fit to measured intermetallics also finds, with a wide scatter. That changes its energy above the hull only where elemental Sn is a competing phase."], "structure": {"cell": {"a": 4.355, "c": 9.966}, "sites": [["Ca", "2g", 0, 0.5, 0.2471], ["Ni", "1a", 0, 0, 0], ["Ni", "1b", 0.5, 0.5, 0], ["Ni", "2g", 0, 0.5, 0.621], ["Zn", "1c", 0.5, 0.5, 0.5], ["Sn", "1d", 0, 0, 0.5], ["Sn", "2g", 0, 0.5, 0.8716]], "relaxed_in": "r²SCAN", "before_relaxation": {"source": "a calculated one from the Alexandria database", "space_group": "P-4m2", "cell": {"a": 4.434, "c": 9.924}, "sites": [["Ca", "2g", 0, 0.5, 0.2449], ["Ni", "1a", 0, 0, 0], ["Ni", "1b", 0.5, 0.5, 0], ["Ni", "2g", 0, 0.5, 0.6197], ["Zn", "1c", 0.5, 0.5, 0.5], ["Sn", "1d", 0, 0, 0.5], ["Sn", "2g", 0, 0.5, 0.8727]]}}, "values": {"formation_energy_eV_per_atom": -0.359, "energy_above_hull_meV_per_atom": 56, "cohesive_energy_eV_per_atom": 3.76, "band_gap_eV": 0.0, "states_at_fermi_level_per_eV_per_atom": 0.59, "unenhanced_sommerfeld_coefficient_mJ_per_K2_per_mol_of_atoms": 1.39, "density_g_per_cm3": 6.47, "volume_Å3_per_atom": 18.91, "magnetic_order": "none", "formation_energy_with_spin_orbit_eV_per_atom": -0.359, "band_gap_with_spin_orbit_eV": 0.0, "states_at_fermi_level_with_spin_orbit_per_eV_per_atom": 0.59, "dimensions_of_bonding": 3, "is_polar": false, "nearest_neighbours_Å": {"Ni–Sn": 2.49, "Ni–Zn": 2.49, "Ca–Ni": 3.29}, "neighbours": {"Ca": "8 Ni (4 at 3.29 and 4 at 3.35 Å), 6 Sn (4 at 3.30 and 2 at 3.33 Å) and 2 Zn at 3.33 Å [1 more Sn at 3.74 Å]", "Ni1 and Ni2": "4 Sn at 2.53 Å, 4 Ni at 3.08 Å and 4 Ca at 3.29 Å", "Ni3": "2 Zn at 2.49 Å, 3 Sn (2 at 2.49 and 1 at 2.50 Å) and 4 Ca at 3.35 Å", "Zn": "4 Ni at 2.49 Å, 4 Sn at 3.08 Å and 4 Ca at 3.33 Å [distorted cuboctahedron]", "Sn1": "4 Ni at 2.49 Å, 4 Zn at 3.08 Å and 4 Ca at 3.33 Å", "Sn2": "5 Ni (1 at 2.50 and 4 at 2.53 Å) and 4 Ca at 3.30 Å [1 more Ca at 3.74 Å]"}, "lowest_mixture_of_other_formulas": [{"formula": "CaNi4Sn2", "space_group": "I4/mcm", "share_of_atoms": 0.42, "formation_energy_eV_per_atom": -0.316, "structure_is_from": "the Materials Project"}, {"formula": "CaSn", "space_group": "Cmcm", "share_of_atoms": 0.28, "formation_energy_eV_per_atom": -0.75, "structure_is_from": "the Materials Project"}, {"formula": "NiZn", "space_group": "P4/mmm", "share_of_atoms": 0.2, "formation_energy_eV_per_atom": -0.254, "structure_is_from": "the Materials Project"}, {"formula": "Ni3Sn2", "space_group": "Pnma", "share_of_atoms": 0.1, "formation_energy_eV_per_atom": -0.215, "structure_is_from": "the Materials Project"}], "energy_above_that_mixture_meV_per_atom": 56}, "notes_on_the_results": {"notes": ["The formation energy is relative to fcc Ca, ferromagnetic fcc Ni, hcp Zn and grey Sn.", "No lower state came from starting with parallel or opposed spins."]}, "run_times": {"relaxation_and_ground_state": ["The learned potential PET-OMat, first guess at the structure, which DFT may not use (10 atoms): 8 s on 4 vCPUs (Intel Xeon).", "r²SCAN single point, 9 runs (10 atoms): from 10 s (192 k-points, light settings) to 26 s (486 k-points) on 4 vCPUs (AMD EPYC), summing to 2.5 min.", "r²SCAN single point, 3 runs (20 atoms, spin-polarised, light settings): from 26 s (98 k-points) to 46 s (128 k-points) on 16 vCPUs (AMD EPYC), summing to 1.7 min.", "r²SCAN relaxation (10 atoms, 196 k-points, 6 steps): 35 s on 4 vCPUs (AMD EPYC).", "r²SCAN relaxation (10 atoms, 486 k-points, 5 steps): 19 s on 16 vCPUs (AMD EPYC).", "r²SCAN single point with band energies (10 atoms, 256 k-points, bands at 126 k-points): 12 s on 16 vCPUs (AMD EPYC).", "r²SCAN single point with density of states (10 atoms, 147 k-points, 1,176-point k-mesh for the density of states): 32 s on 4 vCPUs (AMD EPYC).", "r²SCAN+SOC single point with density of states (10 atoms, 147 k-points, 1,176-point k-mesh for the density of states): 52 s on 16 vCPUs (AMD EPYC).", "Together these used 64 vCPU-minutes."]}}